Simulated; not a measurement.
{"formula": "BaZn(SeO3)2", "space_group": "P2_1/c", "property": "band gap under pressure", "method": {"name": "r²SCAN, from cells of slightly less and more volume with the shape and atoms relaxed, at 0 K", "program": "dft", "known_error": "In our tests of r²SCAN on nine mostly stiff crystals without moments, the gap's dE/d ln V was on average 1.0 eV from the measured one and its dE/dP 7 meV per GPa, though a soft crystal's error per GPa can be many times that."}, "notes": ["The remaining notes are on the crystal's structure and ground state.", "The gap in r²SCAN is typically 20 to 30% too narrow, by our tests."], "caution": "The crystal's structure or ground state is in some doubt; see the notes after the results.", "structure": {"cell": {"a": 5.552, "b": 16.6, "c": 8.53, "beta": 123.26}, "sites": [["Ba", "4e", 0.0237, 0.2186, 0.1482], ["Zn", "4e", 0.2616, 0.0806, 0.9044], ["Se", "4e", 0.2852, 0.5661, 0.1701], ["Se", "4e", 0.4508, 0.6326, 0.8362], ["O", "4e", 0.0849, 0.6491, 0.6904], ["O", "4e", 0.1079, 0.6533, 0.1036], ["O", "4e", 0.191, 0.5298, 0.3184], ["O", "4e", 0.3667, 0.0928, 0.1638], ["O", "4e", 0.4548, 0.2179, 0.5408], ["O", "4e", 0.4563, 0.1521, 0.8225]], "relaxed_in": "r²SCAN", "starting_structure": "a calculated one from the Materials Project"}, "values": {"gap_slope_with_pressure_meV_per_GPa": -91.9, "gap_slope_with_log_volume_eV": 2.76, "least_direct_gap_slope_with_log_volume_eV": 3.19, "hydrostatic_bulk_modulus_GPa": 30.0}, "ground_state": {"method": "r²SCAN", "program": "dft", "energy_above_hull_meV_per_atom": 0, "band_gap_eV": 4.28, "magnetic_order": "none"}, "notes_on_the_results": {"notes": ["With 2% less and more volume (steps of 0.02 in ln V), and the shape and atoms relaxed, the pressure changes by +0.63 and −0.57 GPa, which is a bulk modulus of 30.0 GPa. Each 1% of volume changes a by 0.16%, b by 0.56% and c by 0.17%, and the angles too.", "The r²SCAN gap changes by −57 meV when squeezed and by +54 meV when stretched, so dE/d ln V is 2.76 eV and dE/dP is −91.9 meV per GPa.", "The least direct gap changes by −66 meV when squeezed and by +61 meV when stretched, so its dE/d ln V is 3.19 eV and its dE/dP is −106.3 meV per GPa.", "The remaining notes are on the crystal's structure and ground state.", "Learned potentials relaxed some other structures of this formula and put them higher, and DFT didn't calculate them, so one may still be lower."]}, "run_times": {"this_property": ["r²SCAN relaxation in a fixed cell, 7 runs (40 atoms, 72 k-points): from 41 s (3 steps) to 1.7 min (7 steps) on 16 vCPUs (AMD EPYC), summing to 8.1 min.", "r²SCAN single point with band energies, 3 runs (40 atoms, 16 k-points, bands at 57 k-points): 27 to 30 s each on 16 vCPUs (AMD EPYC), summing to 84 s.", "Together these used 2.5 vCPU-hours."]}}